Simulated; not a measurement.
{"formula": "Ba3Sc2F12", "space_group": "P4/mbm", "property": "phonon spectrum", "method": {"name": "harmonic phonons by finite displacements in r²SCAN", "program": "The DFT code for the forces and phonopy 4.13 for the interpolation, with our own scripts for the force constants and sums", "known_error": "In our tests of r²SCAN on insulators without moments, the highest optical frequency at Γ, without any longitudinal shift, was typically 1.3% from the measured one (91 crystals) and the entropy at 298 K 1.2% (62), with nine in ten within about 6 and 4%, but one soft polar mode was 30% too low."}, "notes": ["The force constants are from frozen waves at 6 distinct wavevectors, on a superlattice that is at least 11 Å across.", "The LO–TO splitting is from Born charges and ε∞ found by perturbation theory with r²SCAN.", "The optical frequencies at Γ are without the shift of the longitudinal modes.", "The sums over the modes are given whether or not the crystal survives to each temperature, and leave out anharmonicity and thermal expansion.", "An instability between the calculated wavevectors could be missed, as could a weak one to a uniform strain.", "The Debye temperature is that of a Debye spectrum with the same mean frequency, and can lie far from the usual one, which rests on the sound waves.", "The dispersion's lines are in the reciprocal axes of the conventional cell, and run from Γ up to the wave that doubles the primitive cell. A point with * is interpolated, which is least sure for the lowest branches, and can make a real mode imaginary. At ζ = 0 the longitudinal modes have their shift for that direction. Only the lowest and the highest modes are listed, and … stands for the rest.", "The remaining notes are on the crystal's structure and ground state.", "The gap of a halide in r²SCAN is typically 25 to 35% too narrow, by our tests."], "structure": {"cell": {"a": 9.49, "c": 5.575}, "sites": [["Ba", "2a", 0, 0, 0], ["Ba", "4h", 0.1792, 0.6792, 0.5], ["Sc", "4g", 0.3681, 0.8681, 0], ["F", "4f", 0, 0.5, 0.2177], ["F", "4g", 0.2124, 0.7124, 0], ["F", "16l", 0.0567, 0.2298, 0.2527]], "relaxed_in": "r²SCAN", "starting_structure": "a calculated one from the Materials Cloud three-dimensional crystals database, as copied in the data set Massive Atomic Diversity"}, "values": {"has_imaginary_modes": false, "highest_frequency_cm-1": 537, "optical_frequencies_at_gamma_cm-1": [47, 63, 63, 70, 76, 82, 82, 84, 84, 87, 90, 98, 104, 104, 108, 113, 114, 114, 116, 125, 126, 126, 128, 133, 139, 139, 154, 154, 154, 154, 160, 161, 161, 164, 170, 174, 176, 176, 188, 196, 197, 214, 218, 228, 228, 231, 237, 237, 244, 249, 253, 253, 264, 272, 272, 282, 286, 287, 287, 290, 303, 303, 303, 308, 311, 311, 312, 312, 317, 320, 322, 322, 331, 332, 332, 333, 338, 338, 350, 352, 356, 356, 370, 396, 396, 407, 407, 409, 417, 419, 423, 427, 463, 463, 476, 476, 478, 484, 507], "highest_longitudinal_frequency_at_gamma_cm-1": 533, "frequencies_at_zone_boundary_cm-1": {"X": [37, 37, 41, 41, 74, 74, 75, 75, 83, 83, 83, 83, 87, 87, 90, 90, 111, 111, 113, 113, 123, 123, 128, 128, 131, 131, 141, 141, 141, 141, 148, 148, 155, 155, 161, 161, 166, 166, 177, 177, 192, 192, 194, 194, 217, 217, 225, 225, 229, 229, 248, 248, 253, 253, 270, 270, 273, 273, 282, 282, 290, 290, 296, 296, 302, 302, 311, 311, 316, 316, 318, 318, 321, 321, 324, 324, 333, 333, 343, 343, 352, 352, 356, 356, 361, 361, 404, 404, 405, 405, 417, 417, 427, 427, 437, 437, 476, 476, 496, 496, 507, 507], "Z": [45, 45, 67, 72, 72, 77, 77, 77, 80, 80, 80, 84, 86, 86, 86, 91, 94, 94, 94, 113, 121, 131, 146, 150, 150, 153, 154, 154, 156, 157, 157, 159, 159, 164, 179, 179, 189, 190, 192, 195, 196, 199, 205, 205, 210, 210, 224, 233, 241, 242, 242, 242, 245, 245, 249, 255, 262, 262, 263, 291, 291, 296, 296, 299, 299, 300, 310, 310, 314, 314, 317, 317, 318, 331, 332, 332, 336, 345, 346, 348, 350, 372, 372, 374, 374, 377, 379, 379, 393, 398, 406, 413, 413, 438, 441, 441, 454, 465, 469, 469, 491, 537], "M": [53, 53, 63, 63, 63, 63, 65, 65, 76, 76, 84, 84, 92, 92, 97, 97, 112, 112, 117, 117, 123, 123, 126, 126, 131, 131, 138, 138, 145, 145, 146, 146, 148, 148, 156, 156, 163, 163, 170, 170, 193, 193, 218, 218, 218, 218, 224, 224, 232, 232, 244, 244, 249, 249, 264, 264, 269, 269, 280, 280, 291, 291, 302, 302, 305, 305, 315, 315, 315, 315, 317, 317, 319, 319, 328, 328, 329, 329, 341, 341, 355, 355, 356, 356, 368, 368, 393, 393, 406, 406, 416, 416, 426, 426, 431, 431, 476, 476, 496, 496, 513, 513], "R": [61, 61, 69, 69, 72, 72, 78, 78, 82, 82, 83, 83, 88, 88, 94, 94, 98, 98, 111, 111, 114, 114, 131, 131, 144, 144, 153, 153, 156, 156, 156, 156, 172, 172, 177, 177, 184, 184, 195, 195, 203, 203, 203, 203, 214, 214, 228, 228, 237, 237, 245, 245, 249, 249, 252, 252, 263, 263, 275, 275, 289, 289, 290, 290, 307, 307, 311, 311, 312, 312, 326, 326, 328, 328, 335, 335, 341, 341, 342, 342, 360, 360, 371, 371, 378, 378, 383, 383, 394, 394, 402, 402, 430, 430, 435, 435, 469, 469, 480, 480, 501, 501], "A": [61, 61, 64, 64, 77, 77, 80, 80, 81, 81, 84, 84, 95, 95, 96, 96, 107, 107, 107, 107, 117, 117, 125, 125, 136, 136, 142, 142, 155, 155, 156, 156, 175, 175, 180, 180, 186, 186, 194, 194, 200, 200, 205, 205, 214, 214, 228, 228, 239, 239, 246, 246, 249, 249, 256, 256, 262, 262, 266, 266, 285, 285, 304, 304, 306, 306, 306, 306, 313, 313, 320, 320, 335, 335, 335, 335, 340, 340, 344, 344, 361, 361, 370, 370, 373, 373, 378, 378, 398, 398, 401, 401, 434, 434, 451, 451, 469, 469, 479, 479, 488, 488]}, "dispersion_cm-1": {"(ζ, 0, 0)": {"ζ = 0": [0, 0, 0, 47, 63, 66, 70, 76, 82, 82, 84, 84, 87, 90, 98, 104, 108, 109, "…", 476, 478, 484, 507, 515], "ζ = 1/4*": [19, 21, 40, 51, 61, 64, 72, 78, 81, 82, 84, 85, 87, 90, 92, "…", 476, 485, 495, 505, 513], "ζ = 1/2": [37, 37, 41, 41, 74, 74, 75, 75, 83, 83, 83, 83, 87, 87, 90, 90, 111, 111, 113, 113, 123, 123, 128, 128, 131, 131, 141, 141, 141, 141, "…", 427, 427, 437, 437, 476, 476, 496, 496, 507, 507]}, "(ζ, ζ, 0)": {"ζ = 0": [0, 0, 0, 47, 63, 66, 70, 76, 82, 82, 84, 84, 87, 90, 98, 104, 108, 109, "…", 476, 478, 484, 507, 515], "ζ = 1/4*": [29, 35, 52, 55, 60, 66, 69, 71, 79, 81, 84, 86, 88, 93, 94, "…", 476, 489, 501, 502, 514], "ζ = 1/2": [53, 53, 63, 63, 63, 63, 65, 65, 76, 76, 85, 85, 92, 92, 97, 97, 112, 112, 117, 117, 123, 123, 126, 126, 131, 131, 138, 138, 145, 145, "…", 426, 426, 431, 431, 475, 475, 496, 496, 513, 513]}, "(0, 0, ζ)": {"ζ = 0": [0, 0, 0, 47, 63, 63, 70, 76, 82, 82, 84, 84, 87, 90, 98, 104, 104, 108, 113, 114, 114, 116, "…", 476, 476, 478, 484, 507, 533], "ζ = 1/4*": [33, 33, 59, 62, 62, 68, 69, 77, 77, 81, 88, 88, 89, 95, 96, 96, 98, 101, 103, 103, 107, "…", 464, 471, 473, 473, 499, 535], "ζ = 1/2": [45, 45, 67, 72, 72, 77, 77, 77, 80, 80, 80, 84, 86, 86, 86, 91, 94, 94, 94, 113, 121, "…", 454, 465, 469, 469, 491, 537]}}, "density_of_states": {"bin_width_cm-1": 40, "percent_of_modes": [1, 8, 12, 12, 9, 9, 8, 12, 12, 5, 6, 4, 3, 0]}, "mean_frequency_cm-1": 245, "mean_frequency_by_element_cm-1": {"Ba": 101, "Sc": 306, "F": 271}, "debye_temperature_of_the_mean_frequency_K": 470, "widest_gap_cm-1": 0, "zero_point_energy_meV_per_atom": 45.6, "vibrational_free_energy_meV_per_atom": {"50 K": 45, "100 K": 43, "200 K": 29, "298 K": 6, "600 K": -104, "1000 K": -309}, "vibrational_entropy_J_per_K_mol_atoms": {"50 K": 2.3, "100 K": 7.7, "200 K": 18.3, "298 K": 26.4, "600 K": 42.6, "1000 K": 55.1}, "isochoric_heat_capacity_J_per_K_mol_atoms": {"50 K": 4.7, "100 K": 11.3, "200 K": 18.9, "298 K": 21.8, "600 K": 24.1, "1000 K": 24.6}, "isochoric_specific_heat_at_298_K_J_per_g_K": 0.507, "mean_on_site_force_constant_N_per_m": {"Ba": 103, "Sc": 298, "F": 95}, "rms_displacement_along_one_axis_at_298_K_Å": {"Ba": 0.093, "Sc": 0.083, "F": 0.112}, "rms_displacement_along_one_axis_at_0_K_Å": {"Ba": 0.038, "Sc": 0.042, "F": 0.064}, "rms_displacement_by_axis_at_298_K_Å": {"Ba": {"c": 0.091, "perpendicular to c": 0.094}, "Sc": {"c": 0.078, "perpendicular to c": 0.086}, "F": {"c": 0.103, "perpendicular to c": 0.116}}}, "ground_state": {"method": "r²SCAN", "program": "dft", "energy_above_hull_meV_per_atom": 0, "magnetic_order": "none"}, "notes_on_the_results": {"notes": ["The zone's boundary is listed only where a wave doubles the cell. The softest mode there has 57% of its kinetic energy on Ba, 31% on F and 12% on Sc, and moves the atoms mostly perpendicular to c. F moves furthest.", "The spectrum has no gap wider than 6 cm⁻¹."]}, "run_times": {"this_property": ["r²SCAN single point, 17 runs (34 atoms, 16 k-points): 33 to 46 s each on 4 vCPUs (AMD EPYC), summing to 12 min.", "r²SCAN single point, 53 runs (68 atoms): from 14 s to 34 s (both of those: 8 k-points) on 16 vCPUs (AMD EPYC), summing to 18 min.", "r²SCAN DFPT permittivity and Born charges with their ground state (34 atoms, 16 k-points, further k-points of its own for the field's response): 18 s on 16 vCPUs (AMD EPYC).", "phonopy, phonon spectrum and thermal properties from given force constants (34 atoms): 7 s on 4 vCPUs (AMD EPYC).", "phonopy, phonon density of states from given force constants (34 atoms): 4 s on 4 vCPUs (AMD EPYC).", "phonopy, phonon dispersion from given force constants (34 atoms): 3 s on 4 vCPUs (AMD EPYC).", "Together these used 5.8 vCPU-hours."]}}